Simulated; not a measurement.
{"series": "β-Hydride elimination from iPr in M(iPr)Cl2, in the gas", "what_changes": "the central atom, M", "about": "These values are gathered from the members' own records, and the series may have further members that aren't given here. A pair of members is compared in the methods that have both. The methods disagree on it if two put it in opposite orders, each by more than any stated margin, and it's otherwise too close to tell if one is within that margin. Signs are counted likewise. A percentage is null where the mean size is within the margin. Agreement between methods doesn't show that they're right.", "quantities": [{"quantity": "the reaction's enthalpy at 298 K, in kJ/mol", "methods_and_checks": ["Single points, in Gaussian bases, on PBE0-D3(BJ) structures, with shared vibrational and spin–orbit terms. CCSD(T) is in a triple-zeta basis, with MP2's correction to quadruple zeta. A member may never have been made. The check that follows covers only the members that are marked as within it. On 16 measured enthalpies of reductive elimination (of H2, CH4, SiH4 or a halogen, mostly from groups 13 and 14), ωB97M-V is off by a mean of 11 kJ/mol (3.7%), and passes the marks that were set beforehand."], "members": [{"member": "B(iPr)Cl2", "ωB97M-V": 130.2, "PBE0-D3(BJ)": 140.7, "r²SCAN-D4": 132.6, "ωB97M(2)": 131.5, "CCSD(T)": 126.2}, {"member": "Al(iPr)Cl2", "ωB97M-V": 110.0, "PBE0-D3(BJ)": 122.0, "r²SCAN-D4": 113.0, "ωB97M(2)": 110.2, "CCSD(T)": 105.1}, {"member": "Ga(iPr)Cl2", "ωB97M-V": 108.8, "PBE0-D3(BJ)": 121.5, "r²SCAN-D4": 113.5, "ωB97M(2)": 112.3, "CCSD(T)": 110.7}, {"member": "In(iPr)Cl2", "ωB97M-V": 95.2, "PBE0-D3(BJ)": 109.2, "r²SCAN-D4": 101.8, "ωB97M(2)": 100.3, "CCSD(T)": 99.8}], "agreement": {"margin": 4.0, "all methods": {"on_each_member's_sign": {"agree": 4, "disagree": 0}, "on_each_pair's_order": {"agree": 5, "disagree": 0, "too_close_to_tell": 1}}, "PBE0-D3(BJ) against ωB97M-V": {"on_each_member's_sign": {"agree": 4, "disagree": 0}, "on_each_pair's_order": {"agree": 5, "disagree": 0, "too_close_to_tell": 1}, "mean_difference": 12.3, "mean_absolute_difference_as_percent_of_the_mean_size": 11.1, "mean_absolute_difference_in_changes_between_members_as_percent_of_their_mean_size": 10.5}, "r²SCAN-D4 against ωB97M-V": {"on_each_member's_sign": {"agree": 4, "disagree": 0}, "on_each_pair's_order": {"agree": 5, "disagree": 0, "too_close_to_tell": 1}, "mean_difference": 4.18, "mean_absolute_difference_as_percent_of_the_mean_size": 3.8, "mean_absolute_difference_in_changes_between_members_as_percent_of_their_mean_size": 13.5}, "ωB97M(2) against ωB97M-V": {"on_each_member's_sign": {"agree": 4, "disagree": 0}, "on_each_pair's_order": {"agree": 5, "disagree": 0, "too_close_to_tell": 1}, "mean_difference": 2.53, "mean_absolute_difference_as_percent_of_the_mean_size": 2.3, "mean_absolute_difference_in_changes_between_members_as_percent_of_their_mean_size": 15.9}, "CCSD(T) against ωB97M-V": {"on_each_member's_sign": {"agree": 4, "disagree": 0}, "on_each_pair's_order": {"agree": 5, "disagree": 0, "too_close_to_tell": 1}, "mean_difference": -0.6, "mean_absolute_difference_as_percent_of_the_mean_size": 3.5, "mean_absolute_difference_in_changes_between_members_as_percent_of_their_mean_size": 32.4}}}, {"quantity": "the saddle point's enthalpy over the separate reactants at 298 K, in kJ/mol", "methods_and_checks": ["Single points, in Gaussian bases, on PBE0-D3(BJ) structures, with shared vibrational and spin–orbit terms. CCSD(T) is in a triple-zeta basis, with MP2's correction to quadruple zeta. A member may never have been made. The check that follows covers only the members that are marked as within it. A check on 9 measured activation energies (of β-hydride elimination from alkyls of B, Al and Ga, and of the decay of SiH4, Si2H6 and GeH4) missed its marks, as only 5 gave a saddle in PBE0. With ωB97M-V added for such saddles, 9 of the same cases give one, and ωB97M-V is off by a mean of 10 kJ/mol (6.3%), and most on Si2H6, whose saddle lies under its products. Its changes between like molecules are 83% off, and too few are clear for a verdict."], "members": [{"member": "B(iPr)Cl2", "note": "It's within the check.", "ωB97M-V": 168.9, "PBE0-D3(BJ)": 162.0, "r²SCAN-D4": 162.8, "ωB97M(2)": 174.8, "CCSD(T)": 176.4}, {"member": "Al(iPr)Cl2", "note": "It's within the check.", "ωB97M-V": 149.0, "PBE0-D3(BJ)": 140.9, "r²SCAN-D4": 130.4, "ωB97M(2)": 154.3, "CCSD(T)": 152.2}, {"member": "Ga(iPr)Cl2", "note": "It's within the check.", "ωB97M-V": 194.9, "PBE0-D3(BJ)": 190.4, "r²SCAN-D4": 182.1, "ωB97M(2)": 196.6, "CCSD(T)": 194.5}, {"member": "In(iPr)Cl2", "ωB97M-V": 203.9, "PBE0-D3(BJ)": 203.6, "r²SCAN-D4": 196.2, "ωB97M(2)": 206.4, "CCSD(T)": 208.3}], "agreement": {"margin": 4.0, "all methods": {"on_each_member's_sign": {"agree": 4, "disagree": 0}, "on_each_pair's_order": {"agree": 6, "disagree": 0}}, "PBE0-D3(BJ) against ωB97M-V": {"on_each_member's_sign": {"agree": 4, "disagree": 0}, "on_each_pair's_order": {"agree": 6, "disagree": 0}, "mean_difference": -4.95, "mean_absolute_difference_as_percent_of_the_mean_size": 2.8, "mean_absolute_difference_in_changes_between_members_as_percent_of_their_mean_size": 13.5}, "r²SCAN-D4 against ωB97M-V": {"on_each_member's_sign": {"agree": 4, "disagree": 0}, "on_each_pair's_order": {"agree": 6, "disagree": 0}, "mean_difference": -11.3, "mean_absolute_difference_as_percent_of_the_mean_size": 6.3, "mean_absolute_difference_in_changes_between_members_as_percent_of_their_mean_size": 22.3}, "ωB97M(2) against ωB97M-V": {"on_each_member's_sign": {"agree": 4, "disagree": 0}, "on_each_pair's_order": {"agree": 6, "disagree": 0}, "mean_difference": 3.85, "mean_absolute_difference_as_percent_of_the_mean_size": 2.1, "mean_absolute_difference_in_changes_between_members_as_percent_of_their_mean_size": 8.1}, "CCSD(T) against ωB97M-V": {"on_each_member's_sign": {"agree": 4, "disagree": 0}, "on_each_pair's_order": {"agree": 6, "disagree": 0}, "mean_difference": 3.67, "mean_absolute_difference_as_percent_of_the_mean_size": 2.2, "mean_absolute_difference_in_changes_between_members_as_percent_of_their_mean_size": 13.1}}}]}